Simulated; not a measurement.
{"formula": "LiTl2UCl6", "space_group": "P2_1/c", "property": "Bader charges", "method": {"name": "r²SCAN+U (U = 1 eV on uranium), with Bader's analysis of the density", "program": "our DFT code", "known_error": "In our tests on over 100 crystals, our DFT code's and VASP's mean charges of an element differed by 0.01 e in the median, and by about 0.3 e at most, in perchlorates, where our DFT code's match a calculation with all the electrons."}, "notes": ["A Bader charge is not an oxidation state: in a salt it's usually smaller, and in an alloy it also counts how the atoms share the space.", "Our own script averages the atoms' charges, and gives any maximum of the density on a bond between two like atoms of a non-metal or metalloid to those atoms.", "The values leave out spin–orbit coupling.", "The remaining notes are on the crystal's structure and ground state.", "The ground state's moments on uranium are the spins alone, without the orbital moments that spin–orbit coupling brings. The real moments on uranium, and their order, may be quite different, or they may vanish.", "In our tests on UO₂, CeO₂ and CeF₃, the gap in r²SCAN+U was about 1 to 3 eV too narrow (against the measured gaps in Chen and Kaltsoyannis, J. Phys. Chem. C 126, 11426, 2022; Lukens et al., Chemical Science, 2023; and Itoh et al., Journal of Luminescence, 2009).", "With spin–orbit coupling a gap in r²SCAN+U is usually too narrow, so it needn't be nearer the real one than the gap without.", "r²SCAN+U can choose the wrong magnetic order, or give one to a crystal that really has none."], "caution": "The crystal's structure or ground state is in some doubt; see the notes after the results.", "values": {"mean_charges_e": {"Li": 0.92, "Tl": 0.77, "U": 2.12, "Cl": -0.77}, "mean_basin_volumes_Å3": {"Li": 3.9, "Tl": 32.1, "U": 21.3, "Cl": 32.4}}, "structure": {"cell": {"a": 7.27, "b": 7.504, "c": 12.646, "beta": 124.64}, "sites": [["Li", "2a", 0, 0, 0], ["Tl", "4e", 0.2307, 0.0612, 0.7472], ["U", "2d", 0.5, 0, 0.5], ["Cl", "4e", 0.152, 0.2092, 0.4591], ["Cl", "4e", 0.2507, 0.6974, 0.459], ["Cl", "4e", 0.3225, 0.0145, 0.2407]], "relaxed_in": "r²SCAN+U (U = 1 eV on uranium)", "starting_structure": "a calculated one from the Alexandria database"}, "ground_state": {"method": "r²SCAN+U", "program": "our DFT code", "energy_above_hull_meV_per_atom": 39, "magnetic_order": "ferromagnetic", "kind_of_order_is_decided_in_this_method": false}, "notes_on_the_results": {"notes": ["The remaining notes are on the crystal's structure and ground state.", "The magnetic order is undecided, since the lowest states are too close to rank with confidence. The spins lie 7.3 Å or more apart and hardly couple, so they would be paramagnetic at all but the lowest temperatures.", "The gap depends on the order: in r²SCAN+U and on the same k-points, another state, with opposed spins and no net moment, has a gap that is 0.05 eV wider."]}, "run_times": {"this_property": ["Our DFT code, r²SCAN+U single point with Bader charges (20 atoms, 72 k-points, spin-polarised): 54 s on 16 vCPUs (Intel Xeon)."]}}